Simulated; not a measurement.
{"material": "amorphous SiO₂/largely crystalline HfO₂ with an oxide layer of 75% Dy and 25% Rb", "family": "dipole layers between amorphous silica and largely crystalline hafnia", "design": {"dopant": "Rb", "codopant": "Dy", "share": 75}, "added_cations_1e14_per_cm2": {"Dy": 5.44, "Rb": 1.81}, "method": "Learned potentials made this structure. NEP89 quenched the two films, and PET-MAD relaxed them, and then, with every mass set to 25 u, melted the middle of the stack at 5000 K, held it at 3200 K for 4.5 ps, cooled it to 1400 K in 9 ps and then to 100 K, and relaxed it. r²SCAN in our DFT code at 500 eV (PAW, Γ point, dipole correction) then relaxed it for up to 12 steps, towards 0.12 eV/Å. Atoms tagged 0 stayed where the potentials put them, and those tagged 2 moved as one body. The undoped stacks' and crystalline oxides' values were calculated beforehand in our DFT code, with the same PAW files. A threshold shift is the vacuum step of a blank, which is the same stack with a layer of HfO₂, less this stack's. The learned potential is poor for open 4f shells, so it melted Y in place of Dy, and only the DFT relaxation tells the two apart. There Dy is trivalent, with its 4f electrons held in the core, so their levels are left out of the gap.", "check_against_measurements": "This method missed its check: for six elements, differences between mean shifts were 0.32 V off, where 0.25 was allowed and predicting no change gives 0.44. That supports a large change's direction, and not its size. The other quantities are unchecked. Measured with Dy alone, in other stacks: about −0.25 V from a 1 nm cap, of which an unknown share reached the interface (Van Elshocht et al., Journal of Vacuum Science and Technology B 27, 209, 2009). No measured shift was compared for Rb.", "limits": "There is no silicon channel, gate metal or fixed charge, and the layer was put at the interface by hand. The potentials have no explicit long-range electrostatics. PET-MAD's energies favour large dipoles more than r²SCAN's do, so it probably exaggerates differences between layers. The slab's free faces can set its gap. The melt's height is fixed by an assumed volume for each oxide, which the added thickness mostly repeats.", "note": "This is one small glass. Its step scatters from glass to glass by 0.6 to 1.2 V, depending on the layer, so only the mean of many is a prediction. A state's shares are as our DFT code divides it among the atoms, and another division would give other shares.", "caution": "Some of these results are doubtful; see the notes after them.", "zero_of_the_shifts": "The blank only adds HfO₂ to HfO₂, which should shift nothing, yet its vacuum step lies 0.26 ± 0.05 V from that of the stack with no layer, for an unknown cause. So the zero of these shifts is unsure by about that much, and those from the blank were mostly more negative than the measured ones.", "threshold_shift_of_all_cells_V": {"mean": -0.789, "standard_error": 0.092, "cells": 127, "mean_from_the_stack_with_no_layer": -0.521}, "r2SCAN": {"vacuum_step_hafnia_less_silica_eV": 1.131, "slab_gap_eV": 3.324, "highest_filled_state_shares": {"Si": 0.01, "O": 0.94, "Hf": 0.03, "Dy": 0.02, "Rb": 0.0}, "lowest_empty_state_shares": {"Si": 0.26, "O": 0.68, "Hf": 0.0, "Dy": 0.0, "Rb": 0.06}, "threshold_shift_V": -2.997, "largest_force_left_eV_per_angstrom": 0.101, "dopants": {"Dy": {"effective_coordination_number": 5.08, "oxygen_bond_angstrom": 2.256, "share_of_its_oxygens_on_Si": 0.44, "share_of_its_oxygens_on_Hf": 0.63}, "Rb": {"effective_coordination_number": 6.6, "oxygen_bond_angstrom": 3.034, "share_of_its_oxygens_on_Si": 0.93, "share_of_its_oxygens_on_Hf": 0.21}}, "Si_O_Si_bridges": 43, "oxygens_on_one_Si": 11, "O_O_bonds": 0}, "structure_from_the_learned_potentials": {"cell_angstrom": [10.5, 10.5, 29.0], "elements": "Si O O O O Si O Si O O O O O O O O Si O O O O Si Si O Si Si Si Si O O O O O O O O O Si O O O Si Si O O O Si O Si Si Si Si O O Si O O O O O O O Si Si O O Si Si O Si O O O O O O O Hf O O O O O O Hf Hf Hf Hf Hf Hf Hf O O Hf Hf Hf Hf Hf Hf Hf Hf Hf Hf O O O O O Hf O O O Hf O O Hf O O O O O O O O O O O O O Hf O O Hf O O O O O Hf O O O O O O Dy Rb O O O O O O Dy O O Dy Dy Dy Rb Dy O", "tags": "000001100110010111111111100010001000000110111110011101001001010011111110221112121112121112222121111112212212211121221112221222122211222211122112111111111111111111", "positions_angstrom": [[9.438, 1.567, 7.247], [3.667, 6.087, 7.406], [10.252, 8.343, 5.627], [7.912, 2.169, 7.4], [0.241, 3.894, 8.528], [10.131, 6.02, 12.042], [9.915, 4.522, 15.253], [0.986, 3.529, 7.155], [6.335, 0.138, 7.162], [6.747, 5.516, 11.119], [6.962, 0.501, 11.145], [3.45, 8.221, 8.93], [4.907, 9.695, 5.27], [0.216, 1.208, 11.184], [9.073, 8.654, 8.126], [4.068, 0.834, 13.574], [3.819, 2.305, 12.864], [0.519, 1.969, 15.71], [4.723, 2.181, 11.473], [6.868, 7.17, 13.724], [4.13, 7.802, 14.112], [6.275, 6.94, 10.609], [9.981, 2.947, 14.946], [8.847, 5.049, 12.457], [10.029, 4.891, 9.553], [6.342, 1.71, 7.517], [2.511, 9.424, 8.34], [1.383, 8.343, 5.83], [10.228, 2.611, 13.348], [2.467, 2.821, 7.277], [5.47, 8.047, 7.21], [5.261, 2.635, 6.701], [8.521, 2.319, 15.583], [9.355, 0.16, 6.466], [1.267, 4.969, 6.481], [10.402, 2.577, 6.391], [9.43, 6.233, 8.867], [3.481, 10.419, 5.682], [10.253, 1.352, 8.641], [1.667, 10.199, 9.481], [5.43, 6.48, 9.281], [2.72, 5.62, 6.16], [6.924, 2.489, 15.211], [8.687, 4.093, 9.988], [6.032, 1.998, 9.124], [5.282, 7.619, 11.68], [5.373, 0.171, 14.264], [7.583, 8.795, 5.881], [6.082, 9.27, 6.346], [6.192, 1.855, 10.813], [5.516, 7.923, 13.309], [9.103, 7.89, 9.645], [2.229, 6.995, 5.396], [9.68, 9.534, 10.263], [9.071, 9.065, 6.537], [2.196, 9.582, 5.111], [0.458, 6.436, 13.309], [1.453, 8.596, 7.436], [3.56, 4.339, 5.494], [7.476, 7.929, 10.105], [3.37, 10.364, 7.322], [9.613, 7.36, 11.217], [4.518, 7.212, 8.219], [3.714, 2.834, 6.18], [2.271, 2.418, 12.34], [9.196, 6.893, 16.492], [0.872, 1.664, 12.631], [7.844, 4.372, 11.353], [6.008, 9.51, 13.25], [0.152, 0.303, 9.857], [7.1, 3.001, 11.59], [3.457, 1.497, 5.25], [0.354, 9.733, 21.862], [3.859, 1.959, 22.07], [0.431, 7.996, 18.388], [1.316, 8.512, 15.024], [5.631, 0.691, 20.103], [7.358, 0.486, 23.451], [5.581, 3.522, 20.105], [7.353, 9.732, 21.864], [3.884, 8.654, 17.937], [9.04, 8.473, 20.18], [3.917, 3.588, 17.866], [5.605, 6.893, 23.882], [7.575, 4.482, 19.753], [3.857, 0.485, 23.45], [0.386, 10.297, 15.269], [7.31, 9.983, 19.693], [2.36, 7.251, 18.61], [2.106, 8.324, 22.347], [9.106, 3.077, 22.366], [9.104, 4.451, 23.836], [2.107, 1.636, 23.886], [8.949, 7.287, 18.474], [5.606, 8.323, 22.346], [0.279, 9.8, 19.535], [3.278, 8.775, 15.834], [5.669, 2.047, 18.438], [5.686, 7.411, 18.208], [3.696, 4.43, 19.682], [3.896, 10.058, 19.695], [7.355, 5.743, 23.461], [3.855, 5.744, 23.46], [5.562, 8.616, 20.073], [9.105, 6.892, 23.882], [5.604, 9.698, 23.814], [9.144, 0.469, 19.779], [2.104, 4.451, 23.835], [5.607, 3.075, 22.367], [6.606, 1.252, 14.205], [7.083, 6.279, 19.094], [1.951, 0.405, 19.517], [0.355, 5.742, 23.46], [5.754, 2.406, 16.335], [3.854, 4.483, 21.881], [0.357, 0.486, 23.45], [0.406, 3.026, 18.173], [7.143, 0.742, 18.08], [4.047, 0.912, 18.188], [0.355, 4.484, 21.88], [5.605, 4.451, 23.835], [7.356, 4.485, 21.88], [2.276, 8.504, 20.207], [0.356, 1.961, 22.071], [9.109, 9.696, 23.815], [2.104, 6.892, 23.88], [7.368, 8.6, 18.097], [3.856, 7.207, 22.065], [0.355, 7.206, 22.063], [9.106, 8.322, 22.347], [9.438, 5.514, 19.286], [9.096, 3.191, 20.28], [2.108, 3.075, 22.366], [9.107, 1.635, 23.888], [7.355, 7.206, 22.064], [7.358, 1.961, 22.072], [5.856, 6.236, 16.511], [0.014, 0.088, 17.542], [0.385, 4.142, 19.75], [5.609, 1.636, 23.889], [2.107, 9.698, 23.815], [4.228, 6.282, 19.118], [1.837, 5.492, 19.3], [3.851, 9.732, 21.862], [6.73, 4.027, 14.733], [9.072, 1.802, 17.979], [2.139, 8.528, 12.162], [0.443, 5.21, 10.851], [4.051, 3.454, 13.973], [2.184, 3.196, 20.285], [2.349, 10.476, 16.152], [9.208, 9.939, 14.223], [7.374, 3.392, 18.167], [0.617, 6.489, 15.478], [2.548, 6.822, 16.595], [4.992, 9.891, 15.594], [4.704, 4.345, 15.84], [8.173, 9.751, 12.401], [7.722, 5.897, 15.208], [7.348, 5.147, 7.352], [2.03, 1.572, 17.599], [1.161, 0.345, 13.478]]}, "structure_after_r2SCAN": {"cell_angstrom": [10.5, 10.5, 29.0], "elements": "Si O O O O Si O Si O O O O O O O O Si O O O O Si Si O Si Si Si Si O O O O O O O O O Si O O O Si Si O O O Si O Si Si Si Si O O Si O O O O O O O Si Si O O Si Si O Si O O O O O O O Hf O O O O O O Hf Hf Hf Hf Hf Hf Hf O O Hf Hf Hf Hf Hf Hf Hf Hf Hf Hf O O O O O Hf O O O Hf O O Hf O O O O O O O O O O O O O Hf O O Hf O O O O O Hf O O O O O O Dy Rb O O O O O O Dy O O Dy Dy Dy Rb Dy O", "tags": "000001100110010111111111100010001000000110111110011101001001010011111110221112121112121112222121111112212212211121221112221222122211222211122112111111111111111111", "positions_angstrom": [[9.438, 1.567, 7.247], [3.667, 6.087, 7.406], [10.252, 8.343, 5.627], [7.912, 2.169, 7.4], [0.241, 3.894, 8.528], [10.078, 5.982, 12.017], [10.346, 4.189, 15.171], [0.986, 3.529, 7.155], [6.335, 0.138, 7.162], [6.75, 5.367, 11.01], [7.21, 0.365, 10.976], [3.45, 8.221, 8.93], [4.907, 9.695, 5.27], [0.311, 1.183, 11.099], [9.073, 8.654, 8.126], [4.306, 0.823, 13.681], [4.009, 2.174, 12.796], [0.893, 1.587, 15.496], [4.862, 1.894, 11.412], [7.159, 7.225, 13.386], [4.363, 7.523, 13.933], [6.312, 6.801, 10.493], [10.333, 2.628, 14.858], [8.826, 4.949, 12.426], [10.024, 4.882, 9.542], [6.342, 1.71, 7.517], [2.511, 9.424, 8.34], [1.383, 8.343, 5.83], [10.442, 2.368, 13.247], [2.467, 2.821, 7.277], [5.47, 8.047, 7.21], [5.261, 2.635, 6.701], [8.878, 1.987, 15.442], [9.355, 0.16, 6.466], [1.267, 4.969, 6.481], [10.402, 2.577, 6.391], [9.43, 6.233, 8.867], [3.481, 10.419, 5.682], [10.253, 1.352, 8.641], [1.687, 10.196, 9.459], [5.446, 6.375, 9.177], [2.72, 5.62, 6.16], [7.313, 2.179, 15.002], [8.711, 4.036, 9.948], [6.061, 1.952, 9.106], [5.286, 7.465, 11.518], [5.611, 0.008, 14.149], [7.583, 8.795, 5.881], [6.082, 9.27, 6.346], [6.339, 1.668, 10.758], [5.683, 7.813, 13.09], [9.102, 7.862, 9.624], [2.229, 6.995, 5.396], [9.752, 9.45, 10.229], [9.071, 9.065, 6.537], [2.196, 9.582, 5.111], [0.345, 6.355, 13.315], [1.453, 8.596, 7.436], [3.56, 4.339, 5.494], [7.47, 7.814, 9.981], [3.37, 10.364, 7.322], [9.535, 7.321, 11.223], [4.518, 7.212, 8.219], [3.714, 2.834, 6.18], [2.458, 2.236, 12.29], [9.399, 6.538, 16.178], [1.073, 1.436, 12.526], [7.849, 4.241, 11.307], [6.012, 9.424, 12.948], [0.164, 0.26, 9.824], [7.166, 2.856, 11.564], [3.457, 1.497, 5.25], [0.763, 9.155, 21.52], [4.268, 1.382, 21.728], [0.832, 7.407, 17.962], [1.665, 8.169, 14.866], [6.038, 0.164, 19.808], [7.766, -0.091, 23.108], [5.975, 2.989, 19.772], [7.762, 9.155, 21.521], [4.264, 8.182, 17.669], [9.479, 7.924, 19.844], [4.208, 3.076, 17.559], [6.014, 6.316, 23.539], [7.973, 3.974, 19.426], [4.266, -0.092, 23.107], [0.721, 9.948, 15.088], [7.711, 9.478, 19.394], [2.776, 6.707, 18.306], [2.514, 7.746, 22.004], [9.515, 2.5, 22.024], [9.513, 3.874, 23.493], [2.516, 1.059, 23.544], [9.292, 6.771, 18.168], [6.015, 7.746, 22.004], [0.691, 9.243, 19.184], [3.614, 8.435, 15.649], [6.07, 1.529, 18.141], [6.078, 6.952, 17.905], [4.083, 3.905, 19.383], [4.283, 9.548, 19.396], [7.764, 5.166, 23.118], [4.264, 5.166, 23.118], [5.951, 8.077, 19.759], [9.514, 6.315, 23.539], [6.013, 9.12, 23.471], [9.558, -0.081, 19.498], [2.512, 3.874, 23.493], [6.016, 2.498, 22.025], [6.991, 0.92, 13.984], [7.46, 5.761, 18.728], [2.338, -0.121, 19.197], [0.764, 5.165, 23.117], [6.082, 2.025, 16.048], [4.262, 3.906, 21.539], [0.765, -0.091, 23.107], [0.793, 2.581, 17.864], [7.55, 0.257, 17.789], [4.458, 0.406, 17.908], [0.763, 3.907, 21.537], [6.014, 3.874, 23.492], [7.765, 3.908, 21.538], [2.638, 7.98, 19.865], [0.765, 1.384, 21.728], [9.517, 9.118, 23.472], [2.513, 6.315, 23.537], [7.746, 8.131, 17.814], [4.265, 6.63, 21.722], [0.764, 6.629, 21.72], [9.515, 7.745, 22.004], [9.814, 4.994, 18.947], [9.494, 2.648, 19.917], [2.516, 2.498, 22.024], [9.516, 1.058, 23.546], [7.764, 6.629, 21.721], [7.766, 1.384, 21.729], [6.228, 5.93, 16.111], [0.372, -0.408, 17.25], [0.781, 3.663, 19.442], [6.017, 1.058, 23.546], [2.516, 9.121, 23.472], [4.645, 5.721, 18.707], [2.256, 5.012, 19.124], [4.26, 9.154, 21.519], [7.105, 3.715, 14.527], [9.472, 1.33, 17.786], [2.287, 8.183, 12.034], [0.43, 5.211, 10.837], [4.302, 3.438, 13.742], [2.58, 2.637, 19.923], [2.724, 10.159, 15.885], [9.479, 9.629, 14.14], [7.752, 2.899, 17.853], [0.906, 6.179, 15.41], [2.962, 6.335, 16.305], [5.34, 9.568, 15.398], [5.046, 4.051, 15.667], [8.283, 9.533, 12.438], [8.023, 5.695, 14.757], [7.329, 5.109, 7.355], [2.476, 1.204, 17.386], [1.381, 0.031, 13.212]]}, "notes_on_the_results": {"known_limit": "Where our DFT code holds a lanthanide's 4f shell in the core, it uses pslibrary's PAW files with an added f projector. That projector was set by agreement with VASP, so a repeat in VASP isn't wholly independent. "}, "run_times": ["melt and quench of 2 cells with the learned potential PET-MAD, 64 runs (162 atoms): 2,013 to 7,165 s each on 4 vCPUs (AMD EPYC, Intel Xeon).", "r²SCAN relaxation in our DFT code, 127 runs (162 atoms): 134 to 1,082 s each on 16 vCPUs (AMD EPYC, Intel Xeon).", "HSE06 single point in our DFT code, 4 runs (162 atoms): 441 to 840 s each on 16 vCPUs (AMD EPYC, Intel Xeon)."]}